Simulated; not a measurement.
{"formula": "HfH2S", "space_group": "R3m", "property": "band gap under pressure", "method": {"name": "r²SCAN, from cells of slightly less and more volume with the shape and atoms relaxed, at 0 K", "program": "dft", "known_error": "In our tests of r²SCAN on nine mostly stiff crystals without moments, the gap's dE/d ln V was on average 1.0 eV from the measured one and its dE/dP 7 meV per GPa, though a soft crystal's error per GPa can be many times that."}, "notes": ["The slopes leave out spin–orbit coupling, which can change them."], "values": {"gap_slope_with_pressure_meV_per_GPa": -10.8, "gap_slope_with_log_volume_eV": 1.39, "least_direct_gap_slope_with_log_volume_eV": 1.4, "hydrostatic_bulk_modulus_GPa": 128}, "structure": {"cell": {"a": 3.417, "c": 12.996}, "sites": [["Hf", "3a", 0, 0, 0], ["H", "3a", 0, 0, 0.3091], ["H", "3a", 0, 0, 0.6067], ["S", "3a", 0, 0, 0.7957]], "relaxed_in": "r²SCAN", "starting_structure": "a calculated one from the Open Quantum Materials Database"}, "ground_state": {"method": "r²SCAN", "program": "dft", "energy_above_hull_meV_per_atom": 0, "band_gap_eV": 0.68, "band_gap_with_spin_orbit_eV": 0.62, "magnetic_order": "none"}, "notes_on_the_results": {"notes": ["With 2% less and more volume (steps of 0.02 in ln V), and the shape and atoms relaxed, the pressure changes by +2.67 and −2.46 GPa, which is a bulk modulus of 128 GPa. Each 1% of volume changes a by 0.32% and c by 0.37%.", "The r²SCAN gap changes by −29 meV when squeezed and by +27 meV when stretched, so dE/d ln V is 1.39 eV and dE/dP is −10.8 meV per GPa.", "The least direct gap changes by −29 meV when squeezed and by +27 meV when stretched, so its dE/d ln V is 1.40 eV and its dE/dP is −10.9 meV per GPa.", "The remaining notes are on the crystal's structure and ground state.", "At its size, the gap in r²SCAN is typically 20 to 40% too narrow, by our tests, and can be under half the real one."]}, "run_times": {"this_property": ["r²SCAN relaxation in a fixed cell, 5 runs (4 atoms, 1,024 k-points): from 12 s (2 steps) to 20 s (4 steps) on 4 vCPUs (Intel Xeon), summing to 83 s.", "r²SCAN single point with band energies, 3 runs (4 atoms, 675 k-points, bands at 70 k-points): 8 to 9 s each on 4 vCPUs (Intel Xeon), summing to 25 s.", "Together these used 7.2 vCPU-minutes."]}}